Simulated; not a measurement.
{"formula": "PbN2S2", "space_group": "P2_12_12_1", "property": "band gap", "method": {"name": "HSE06, without phonons or spin–orbit coupling, but for the values that name the coupling", "program": "dft", "known_error": "In our tests on 150 semiconductors to which it gave 1 to 4 eV, HSE06 missed the measured gap by 0.3 eV on average, and was up to about 1 eV too narrow in ionic ones."}, "notes": ["HSE06's band edges were sought on its k-mesh, at points where the ground state's bands lie at or near their edges, and where its own levels pointed to a narrower gap. So a place that symmetry doesn't fix is usually taken from those bands, and is only rough.", "The change that spin–orbit coupling makes to the gap is from HSE06 made self-consistent with it.", "Coordinates of k are in the reciprocal axes of the conventional cell."], "caution": "The crystal's structure or ground state is in some doubt; see the notes after the results.", "values": {"band_gap_eV": 1.73, "gap_type": "indirect", "valence_top_at": "near k = (0.2, 0, 0)", "conduction_bottom_at": "Γ", "least_direct_gap_eV": 1.83, "least_direct_gap_at": "near k = (0.11, 0, 0.01)", "band_gap_with_spin_orbit_eV": 1.7, "least_direct_gap_with_spin_orbit_eV": 1.79}, "structure": {"cell": {"a": 4.132, "b": 7.465, "c": 12.718}, "sites": [["Pb", "4a", 0.0993, 0.1359, 0.1191], ["N", "4a", 0.0139, 0.4057, 0.0188], ["N", "4a", 0.1966, 0.4107, 0.6694], ["S", "4a", 0.0562, 0.5995, 0.7267], ["S", "4a", 0.0865, 0.5893, 0.0685]], "relaxed_in": "r²SCAN+rVV10", "starting_structure": "a calculated one from the Materials Project"}, "ground_state": {"method": "r²SCAN+rVV10", "program": "dft", "energy_above_hull_meV_per_atom": 502, "band_gap_eV": 1.17, "band_gap_with_spin_orbit_eV": 1.15, "magnetic_order": "none"}, "notes_on_the_results": {"notes": ["The remaining notes are on the crystal's structure and ground state.", "Learned potentials relaxed some other structures of this formula and put them higher, and DFT didn't calculate them, so one may still be lower."]}, "run_times": {"this_property": ["HSE06 single point with band energies (20 atoms, 48 k-points, bands at 3 k-points): 53 s on 32 vCPUs (Intel Xeon).", "HSE06 single point with band energies (20 atoms, 18 k-points, bands at 2 k-points): 24 s on 16 vCPUs (AMD EPYC).", "HSE06+SOC single point with band energies (20 atoms, 18 k-points, bands at 2 k-points): 81 s on 32 vCPUs (AMD EPYC).", "Together these used 78 vCPU-minutes."]}}